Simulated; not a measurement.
{"film": "NiAl", "face": "NiAl(100)", "precursor": "Ni(CO)4", "co_reactants": ["Al(CH3CH(CH2)CH3)3"], "abbreviations": {"CH3CH(CH2)CH3": "isobutyl, C4H9"}, "about": "A calculated cycle of thermal atomic layer deposition (ALD), in growth on one face of the film itself, so it says nothing of nucleation on another material. Its values are calculated, and use a measurement only where they say so. The precursor and the process may never have been tried, and volatility wasn't calculated. * marks an adsorbed species, (g) a gas and (s) a solid. Formulas show which atoms are joined, and no multiple bonds.", "caveat": "In rev-vdW-DF2's tests of this slab with Cl, CO and an adatom, a finer k-mesh than the energies' moved an energy of adsorption by up to 0.02 eV (1.4%), a wider cell (where the site was the same) by 0.007 eV (0.4%), and more held layers by 0.03 eV (1.9%), where the percentages are of those energies' mean size.", "series": ["Thermal ALD on NiAl(100) with Al(CH3CH(CH2)CH3)3, in which the metal's precursor changes", "Thermal ALD on NiAl(100) from Ni(CO)4, in which the co-reactant changes", "Thermal ALD from Ni(CO)4 and Al(CH3CH(CH2)CH3)3, in which the film or its face changes"], "conditions": "Ni(CO)4 at 10 Pa for 2 s, then Al(CH3CH(CH2)CH3)3 at 100 Pa for 10 s, each followed by 5 s in vacuum.", "method": {"slab": "The slab was cut from the crystal at rev-vdW-DF2's lattice (a = 2.881 Å), and is 8.6 Å thick, with its lowest 57% of atoms held and Al outermost. In rev-vdW-DF2 its surface energy is 26% above that of the lowest face that was tried, (110), at chemical potentials midway between those of the film's equilibria with its two neighbouring solids.", "dft": "Plane-wave PAW DFT in our DFT code. Each adsorbed fragment and each step was calculated alone on a slab about 11 to 14 Å wide. Learned potentials proposed poses and paths, and rev-vdW-DF2 gave the structures and the adsorbates' harmonic vibrations. r²SCAN+rVV10, optB88-vdW and RPBE are single points on those. optB88-vdW is close kin to rev-vdW-DF2, so their agreement shows little. RPBE has no dispersion, and can leave a molecule unbound on those structures, which acts as a false barrier to its landing, so its kinetics means little for bulky precursors.", "network": "The steps were listed by rule: the loss of each ligand, the scissions of small fragments, chosen transfers of H and of ligands, and the ways to volatile products. A step outside that list may be faster. A metal complex or silane that any of our cycles doses is taken only in the pose in which it lands, even where a step makes it on the face. Some have a form that is lower by 0.2 to about 2 eV, so such a step can be far too slow. A larger ligand breaks down only by the one or two routes that a rough search with the learned potential PET-MAD found easiest, and takes H in one order. That choice matters: for one Ru precursor, adding other cycles' carbon fragments cut the growth 7 to 600 times, and the precursor's own deposition thousands of times. The co-reactant by itself runs on all this cycle's steps, which depend on the precursor's ligands, so its own deposit, and whether growth counts as self-limited, can differ greatly between cycles on one face.", "rates": "Harmonic transition-state theory, on the adsorbates' own modes less a saddle's lowest, with those under 50 cm⁻¹ raised to that, and ideal gases with their full entropy. There's no tunnelling, and equivalent paths count once. Diffusion and a molecule's landing in its adsorbed state are assumed to have no barrier. An atom joins or leaves a solid, with no barrier, as a bare adatom. On a flat face a lone one usually lies well above the solid, so the last ligand may leave more easily at a real step or island. A metal atom can also do so with one of the face's O, as at a kink, and in a further run with one halogen. Either can give etching, which may or may not be real. Where DFT's layers of a compound film's own elements, or of Al or Zn, gather into islands, atoms also pass straight between those and the solids, which can speed etching as well as growth, though a step's values are a lone adatom's. Other atoms first have to leave theirs.", "simulation": "Our own mean-field rate equations, with 15 sites a nm² and nothing fitted to measurements, ran from the clean face for up to 100 cycles. Residues can go on building up for thousands, so even a growth that isn't marked as still changing may later fall, or stop. By-products never return, one with a metal, Si or B but no C or H leaves no faster than its vapour pressure in that functional allows (where it isn't also a reactant, and the calculated solids and 100 Pa of O2 can make it up; RPBE's is often many powers of ten above the others', and can give false etching), and the face keeps its structure. In a cycle, residues stay on top and block the face, and a solid that their chemical potentials favour is only noted. The precursor was also run by itself, on the steps that all its cycles on this face share, and once more with its metal's carbides, nitrides, oxides and phosphides free to grow and one atomic layer of the film within reach. Any carbon of its own can also become graphite, with no barrier, in a third such run, and in no other. In those three its own O, and its N except on a nitride, are crowded as its other fragments are. No other solid has a surface of its own, so the model can miss the growth of an oxide that ends a real window. The cycles ended sooner only where they repeated exactly, or were very slow to integrate. Any others are marked as still changing if their deposit varied by over 5% plus 0.005 atoms a nm² in the last 30, unless they swing. A swing's mean can depend on the time steps. The metal and each calculated compound of the film's two elements can grow, with no barrier to nucleation or to mixing, though a bare metal atom reaches a compound only through its pure solid, and one atomic layer of the earlier film can react in each cycle, or in the whole of a reactant's run by itself. Many windows rest on that depth. Bare foreign adatoms that are under 1e-20 a site name no solid, unless the face also holds islands of them, or bare carbon chains.", "crowding": "A fragment's binding weakens as in DFT's layers of it, or of one with the same two or more atoms other than H, and steeply beyond the densest, which a small cell can make too sharp for a large ligand. Any other, and NH3, is raised by the layer's spreading pressure times its van der Waals footprint, and if it's volatile by at most its binding. Any attraction in DFT's layers is left out, unless single atoms gather into islands. A gas with a calculated vapour pressure counts as volatile above 1e-4 Pa, a sharp switch that can itself start or stop the growth. Only this cycle's own layers lend their curves, so another cycle on this face may crowd the same fragment differently. A molecule that may lie on top of the layer takes almost no room, so one that evaporates slowly can pile up past a layer. A metal complex's saddle is raised as its reactants are, and any other by the mean of its two sides. There are no hydrogen bonds between unlike species, so NH3 and H2O are hindered too much. In 5678 of our rev-vdW-DF2 calculations of a fragment or a saddle in a layer of another, made after this rule was chosen, the mean rise was 0.52 eV, and 0.80 eV by this rule, whose mean error was 0.50 eV (77% of the rises' mean size). 40% of those layers were of O, CO, Cl or F, and 75% on pure metals. A full layer can jam, since a step's products need their whole size in it, which can give a false lack of growth. Growth can be very sensitive to those sizes: making one residue 7% smaller cut one cycle's a hundredfold, and giving fragments that differ only in H their own sizes, in place of one, moved some onsets by over 200 K, in several functionals alike. The model also assumes that H crowds only H, that bare metal atoms crowd only each other, that a co-reactant's own O, N, halogen, Si, B, Al or Zn species crowd only each other (but for O beside a halide or oxide precursor), and that all the rest crowd each other. In DFT's layers those groups do crowd each other. The assumption stands in for a real layer's defects and for reactions on top of it, so the groups' amounts can add up to more than a real face holds. One further run has a single group. Where a layer was calculated in two cells, and its lone fragment binds more strongly in the wider one than in the narrower, that gain is left out, as is any smaller repulsion."}, "checks_against_measurements": ["This model missed our pass mark against published processes (70% of each outcome right, and temperatures within 50 K, better than guessing their median and 75% in order). So did an earlier version, whose cases guided its changes. It ran at its own doses, on flat faces, and is fitted to no case, but wasn't built blind to any. Growth counted, self-limited or not, at any temperature that the paper tried, unless one foreign solid stayed favoured. The figures are rev-vdW-DF2's. Its new cases are too few for a pass. Of 6 processes that grew the metal, it grew it in 3, but all of those are just old cases with one more dose. In 6 that grew an oxide or a nitride, it grew no metal, but nothing else either. For 7 precursors, its temperatures of decomposition were a mean 219 K from the published ones (42% of the absolute temperature; +162 K with its sign), or 120 K (23%; +40 K) if their carbon can become graphite, against 85 K for guessing their median. Many of the published ones are only upper bounds, and one is disputed. On the old cases, which are no test of the changes, it grew the metal in 19 of the 24 that did (RPBE in 4, and rev-vdW-DF2 in 2 if every adsorbate crowds every other), and wrongly in 3 of the 11 that didn't. It was off by 78 K (16%; +58 K) in 18 lowest reported temperatures of growth, against 47 K for guessing, and by 267 K (50%; +255 K) in 8 of decomposition, or 126 K (24%; +37 K) with graphite, against 86 K. Temperatures outside 50 to 650 °C count as those ends, and without graphite 9 of the 15 precursors didn't decompose below 650 °C. Most of the processes that grew the metal burn the ligands of Ru, Rh or Ir, and none confirms the model's growth from a chloride, or of a silicide or an aluminide.", "The model also missed our pass mark on published processes for Co, Cu, Ni, Pt, W and four nitrides, with no silicide or aluminide among them. They were listed beforehand, but the model was then changed after runs on closely related cycles, and a few weren't calculated. In rev-vdW-DF2 it grew the metal in 13 of 15 that did (7 if every adsorbate crowds every other, and 4 in RPBE), though two of those were only a Cu precursor's own decomposition. The count stayed at 13 until more of nitrogen's steps were added, which made it 14, but that came after these results had been seen, so the gain is no test. It grew the metal in just 2 of 12 more that had been set aside as poorer tests. It grew a conducting nitride in 2 of 10 that did, and only from 450 °C. Of 28 that gave an oxide, another nitride or nothing, it wrongly grew the conductor in 11 (4 with that crowding), and nothing in 14. With O₂ or O₃ as the only co-reactant, all 12 processes of Co, Cu, Ni and W really gave oxides, but it gave the metal in 7. It was off by a mean 122 K (23% of the absolute temperature; +89 K with its sign) in 11 lowest reported temperatures of growth, most of all on the nitrides, against 79 K for guessing their median. In 11 temperatures of decomposition, many only bounds and none on Cu or Ni, it was off by 264 K (51%; +264 K), or 135 K (26%; +84 K) with graphite, against 66 K. Those figures count as 650 °C the 2 that didn't grow below that, and the 7 that didn't decompose (1 with graphite).", "Against the tabulated enthalpies of 26 whole reactions of 12 precursors (halides, carbonyls and RuO₄), for each molecule of precursor, the mean absolute error was 1.57 eV (47% of the mean size) in rev-vdW-DF2, 1.59 (47%) in r²SCAN+rVV10, 1.94 (57%) in optB88-vdW and 1.76 (52%) in RPBE. Every one was too far uphill in every method, so the methods' spread doesn't show this error. VASP repeated three of them in all but RPBE, and was a further 0.05 to 0.36 eV uphill (2% to 13% of the error). In rev-vdW-DF2, 93 differences between them of over 0.3 eV (5.1 on average) were 15% off, and 95% had the right sign. So rev-vdW-DF2 missed our pass mark (0.5 eV and 15%). For 3 that burn two precursors' ligands, the mean absolute error was 5.53 eV (8.9% of the mean size) in rev-vdW-DF2, 4.46 (7.1%) in r²SCAN+rVV10, 5.67 (9.1%) in optB88-vdW and 4.88 (7.8%) in RPBE. So rev-vdW-DF2 missed our pass mark (the same).", "Against 15 barriers of small molecules on Ru, Rh, Ir and NiAl, derived from measurements (three are those of functionals that match molecular beams, one of them RPBE), the mean absolute error was 0.41 eV (46% of the mean size) in rev-vdW-DF2, 0.50 (55%) in r²SCAN+rVV10, 0.35 (39%) in optB88-vdW and 0.16 (18%) in RPBE. On average rev-vdW-DF2 put the 7 from the gas 0.56 eV (77%) too low, the 5 splittings on the surface 0.29 eV (31%) too low and the 3 recombinations 0.28 eV (22%) too high. In rev-vdW-DF2, 29 differences between them of over 0.2 eV (0.87 on average) were 58% off, and 86% had the right sign. So rev-vdW-DF2 missed our pass mark (0.2 eV and 25%, with differences under 50% off and 85% right in sign). RPBE met it. Trends between faces are barely tested. No measured case had a halogen, a precursor or a large ligand, or was on Mo or a silicide.", "Against 9 binding energies of H, O and small molecules on Ru, Rh and Ir, derived from measurements, the mean absolute error was 0.33 eV (29% of the mean size) in rev-vdW-DF2, 0.49 (43%) in r²SCAN+rVV10, 0.33 (29%) in optB88-vdW and 0.29 (25%) in RPBE. In rev-vdW-DF2, all of them were too strong. RPBE's error is mostly that of NH₃ and two alkanes, which it binds too weakly or not at all. In rev-vdW-DF2, 7 differences between them of over 0.2 eV (0.61 on average) were 25% off, and 100% had the right sign. So rev-vdW-DF2 missed our pass mark (0.2 eV and 25%, with differences under 50% off and 85% right in sign). Trends between faces are barely tested. No measured case had a halogen, a precursor or a large ligand, or was on Mo or a compound."], "this_network": {"fragments": 57, "steps": {"with a saddle": 74, "with no saddle on their lowest proposed path": 2, "with an estimated top": 3}, "layers": 13}, "how_steps_are_given": "Each functional's list is the reaction energy and the barrier (electronic, in eV), and log10 of the rate constant per second at 200, 300 and 400 °C. All are for the bare face, and count from reactants that lie apart, so crowding changes them. A rate is the constant times each reactant's coverage, and a landing's is for one site at its dose's pressure. The bonds and the prefactor are rev-vdW-DF2's, and the prefactor goes with the electronic barrier at 300 °C. The lists of fastest steps rank only scissions, chosen transfers and desorption, and not additions or most other reverse steps, which may be faster.", "cycle": {"simulation": "rev-vdW-DF2's at 100 °C", "outcome": "growth, off the film's composition, with solid C favoured; the co-reactant by itself, from the clean face, goes on depositing its own metal", "its last cycle's balance for each Ni atom, to two figures, without traces but with side reactions, which an endless supply of gas can make huge": "36 Al(CH3CH(CH2)CH3)3(g) + Ni(CO)4(g) → 0.014 Ni2Al3(s) + 0.97 NiAl3(s) + 33 Al(s) + 110 CH3C(CH2)CH3(g) + 4 CO(g) + 54 H2(g)", "route": "One closed route along that cycle's net flows, for one unit of NiAl3. Others run beside it, so its net reaction needn't be the balance.", "net": {"reaction": "3 Al(CH3CH(CH2)CH3)3(g) + Ni(CO)4(g) → NiAl3(s) + 9 CH3C(CH2)CH3(g) + 4 CO(g) + 9/2 H2(g)", "electronic energy, and free energy at 200, 300 and 400 °C with each gas at 1 bar, in eV": {"rev-vdW-DF2": [7.41, -3.35, -5.28, -7.21], "r²SCAN+rVV10": [8.35, -2.41, -4.34, -6.27], "optB88-vdW": [7.71, -3.04, -4.97, -6.9], "RPBE": [5.2, -5.56, -7.49, -9.42]}, "agreement": "The functionals agree on the sign at 300 °C, where they differ by up to 3.15 eV, or 57% of its mean size.", "by_other_methods": {"about": "Enthalpy at 298 K, partly from measurement. The gases and the solid's free atoms are in each method, in Gaussians, with rev-vdW-DF2's vibrations. The atoms condense by their elements' measured enthalpies of sublimation (CRC Handbook, 2000), and a compound forms from its elements in rev-vdW-DF2. It has no spin–orbit coupling, whose lowering of a heavy atom would put deposition further downhill. No rate or simulation uses it. Against the tabulated enthalpies of 12 reductions of gaseous halides and oxides by H₂, the mean absolute error was 0.46 eV (20% of the mean size) in ωB97M-V, 0.55 (23%) in ωB97M(2) and 0.35 (15%) in CCSD(T). So ωB97M-V missed our pass mark (0.5 eV and 15%). On the 26 reactions by which the slabs' methods were checked, the mean absolute error was 0.72 eV (21% of the mean size) in ωB97M-V, 0.85 (25%) in ωB97M(2) and 0.32 (9.4%) in CCSD(T). On the 3 that burn ligands, the mean absolute error was 1.68 eV (2.7% of the mean size) in ωB97M-V, 1.68 (2.7%) in ωB97M(2) and 0.32 (2.1%) in CCSD(T) (on the 1 that gave a value). No scored case had Rh or Ir. The double hybrid ωB97M(2) can break down on Ni and Co complexes: it gives 4.0 eV for Ni(CO)4 → Ni + 4 CO, over twice CCSD(T)'s 1.9. No scored case had Co.", "enthalpy_at_25_°C_eV": {"CCSD(T)": 5.86, "ωB97M-V": 5.38, "ωB97M(2)": 8.52}}}, "doses": [{"dose": "Ni(CO)4", "sum": "Ni(CO)4(g) → Ni(CO)* + 3 CO(g)", "steps": [{"step": "Ni(CO)4(g) → Ni(CO)4*", "rev-vdW-DF2": [-2.13, 0.0, 3.8, 3.7, 3.7], "r²SCAN+rVV10": [-2.44, 0.0, 3.8, 3.7, 3.7], "optB88-vdW": [-2.21, 0.0, 3.8, 3.7, 3.7], "RPBE": [-0.58, 0.0, 3.8, 3.0, 2.3]}, {"step": "Ni(CO)4* → Ni(CO)3* + CO*", "note": "Its lowest proposed path had no saddle. Any further barrier is the height of a pose on that path over the lowest one.", "rev-vdW-DF2": [-1.05, 0.0, 13.0, 13.1, 13.1], "r²SCAN+rVV10": [-1.05, 0.05, 12.6, 12.7, 12.8], "optB88-vdW": [-1.03, 0.0, 13.0, 13.1, 13.1], "RPBE": [-1.06, 0.0, 13.0, 13.1, 13.1], "log10_prefactor": 13.1}, {"step": "Ni(CO)3* → Ni(CO)2* + CO*", "rev-vdW-DF2": [-1.46, 0.01, 12.5, 12.5, 12.5], "r²SCAN+rVV10": [-1.73, 0.0, 12.6, 12.6, 12.6], "optB88-vdW": [-1.47, 0.02, 12.4, 12.4, 12.5], "RPBE": [-1.16, 0.0, 12.6, 12.6, 12.6], "bonds_at_the_saddle": "Ni–C 2.12 Å", "log10_prefactor": 12.6}, {"step": "Ni(CO)2* → Ni(CO)* + CO*", "rev-vdW-DF2": [-0.27, 0.73, 5.2, 6.6, 7.5], "r²SCAN+rVV10": [-0.2, 0.92, 3.3, 4.9, 6.1], "optB88-vdW": [-0.36, 0.66, 6.0, 7.2, 8.0], "RPBE": [0.09, 0.73, 5.2, 6.6, 7.5], "bonds_at_the_saddle": "Ni–C 2.69 Å", "log10_prefactor": 13.0}, {"step": "CO* → CO(g)", "times": "3", "rev-vdW-DF2": [1.83, 1.83, -2.1, 1.2, 3.5], "r²SCAN+rVV10": [2.04, 2.04, -4.4, -0.7, 1.9], "optB88-vdW": [1.85, 1.85, -2.3, 1.0, 3.4], "RPBE": [1.1, 1.1, 5.6, 7.6, 8.9], "log10_prefactor": 17.3}]}, {"dose": "Al(CH3CH(CH2)CH3)3", "sum": "3 Al(CH3CH(CH2)CH3)3(g) + Ni(CO)* → NiAl3(s) + 9 CH3C(CH2)CH3(g) + CO(g) + 9/2 H2(g)", "steps": [{"step": "Al(CH3CH(CH2)CH3)3(g) → Al(CH3CH(CH2)CH3)3*", "times": "3", "rev-vdW-DF2": [-1.78, 0.0, 4.8, 4.7, 4.7], "r²SCAN+rVV10": [-1.91, 0.0, 4.8, 4.7, 4.7], "optB88-vdW": [-1.93, 0.0, 4.8, 4.7, 4.7], "RPBE": [0.15, 0.15, -3.0, -2.7, -2.4]}, {"step": "Al(CH3CH(CH2)CH3)3* → Al(CH3CH(CH2)CH3)2* + CH3CH(CH2)CH3*", "times": "3", "rev-vdW-DF2": [-0.98, 0.03, 12.3, 12.3, 12.4], "r²SCAN+rVV10": [-1.02, 0.07, 11.8, 12.0, 12.1], "optB88-vdW": [-0.91, 0.02, 12.4, 12.4, 12.5], "RPBE": [-1.28, 0.0, 13.0, 12.9, 12.9], "bonds_at_the_saddle": "Al–C 2.56 Å", "log10_prefactor": 12.6}, {"step": "Al(CH3CH(CH2)CH3)2* → Al(CH3CH(CH2)CH3)* + CH3CH(CH2)CH3*", "times": "3", "rev-vdW-DF2": [-0.84, 0.16, 10.9, 11.2, 11.5], "r²SCAN+rVV10": [-0.83, 0.22, 10.3, 10.7, 11.0], "optB88-vdW": [-0.87, 0.14, 11.2, 11.4, 11.6], "RPBE": [-1.08, 0.1, 11.6, 11.8, 11.9], "bonds_at_the_saddle": "Al–C 2.68 Å", "log10_prefactor": 12.7}, {"step": "Al(CH3CH(CH2)CH3)* → Al* + CH3CH(CH2)CH3*", "times": "3", "rev-vdW-DF2": [-0.28, 0.68, 5.5, 6.7, 7.5], "r²SCAN+rVV10": [-0.34, 0.7, 5.3, 6.5, 7.4], "optB88-vdW": [-0.27, 0.74, 4.9, 6.2, 7.1], "RPBE": [0.06, 1.11, 1.0, 3.0, 4.4], "bonds_at_the_saddle": "Al–C 2.61 Å", "log10_prefactor": 12.7}, {"step": "CH3CH(CH2)CH3* → CH3C(CH2)CH3* + H*", "times": "9", "rev-vdW-DF2": [-0.3, 0.74, 6.1, 7.4, 8.2], "r²SCAN+rVV10": [-0.28, 0.78, 5.7, 7.0, 7.9], "optB88-vdW": [-0.36, 0.73, 6.2, 7.4, 8.3], "RPBE": [-0.08, 0.82, 5.3, 6.7, 7.6], "bonds_at_the_saddle": "C–H 2.00 Å", "log10_prefactor": 13.9}, {"step": "CH3C(CH2)CH3* → CH3C(CH2)CH3(g)", "times": "9", "rev-vdW-DF2": [1.6, 1.6, 0.7, 3.6, 5.6], "r²SCAN+rVV10": [1.68, 1.68, -0.3, 2.8, 4.9], "optB88-vdW": [1.67, 1.67, -0.1, 2.9, 5.0], "RPBE": [0.68, 0.68, 10.4, 11.6, 12.4], "log10_prefactor": 17.6}, {"step": "Ni(CO)* → Ni* + CO*", "rev-vdW-DF2": [0.23, 1.1, 1.2, 3.2, 4.6], "r²SCAN+rVV10": [0.27, 1.28, -0.7, 1.7, 3.3], "optB88-vdW": [0.16, 1.06, 1.6, 3.6, 4.9], "RPBE": [0.59, 1.1, 1.2, 3.2, 4.6], "bonds_at_the_saddle": "Ni–C 2.65 Å", "log10_prefactor": 12.9}, {"step": "CO* → CO(g)", "values": "as above"}, {"step": "2 H* → H2*", "times": "9/2", "rev-vdW-DF2": [1.0, 1.2, 0.7, 2.9, 4.5], "r²SCAN+rVV10": [1.13, 1.35, -0.9, 1.6, 3.4], "optB88-vdW": [1.07, 1.28, -0.2, 2.2, 3.9], "RPBE": [0.84, 1.16, 1.1, 3.3, 4.8], "bonds_at_the_saddle": "H–H 0.83 Å", "log10_prefactor": 13.5}, {"step": "H2* → H2(g)", "times": "9/2", "rev-vdW-DF2": [0.04, 0.04, 11.3, 11.2, 11.1], "r²SCAN+rVV10": [0.03, 0.03, 11.4, 11.3, 11.2], "optB88-vdW": [0.05, 0.05, 11.2, 11.1, 11.0], "RPBE": [0.0, 0.0, 11.7, 11.5, 11.4], "log10_prefactor": 11.5}, {"step": "Ni* → Ni(s)", "reaction_energy_eV": {"rev-vdW-DF2": 0.21, "r²SCAN+rVV10": -0.05, "optB88-vdW": 0.28, "RPBE": 0.38}}, {"step": "1/3 Ni(s) + Al* → 1/3 NiAl3(s)", "times": "3", "reaction_energy_eV": {"rev-vdW-DF2": -0.03, "r²SCAN+rVV10": -0.04, "optB88-vdW": 0.03, "RPBE": -0.04}}]}]}, "competing_reactions": {"fastest_steps_of_each_reactant_and_ligand": {"Ni(CO)4*": [{"step": "Ni(CO)4* → Ni(CO)3* + CO*", "values": "as above"}, {"step": "Ni(CO)4* → Ni(CO)4(g)", "rev-vdW-DF2": [2.13, 2.13, -3.7, 0.2, 2.9], "r²SCAN+rVV10": [2.44, 2.44, -7.0, -2.5, 0.6], "optB88-vdW": [2.21, 2.21, -4.6, -0.5, 2.3], "RPBE": [0.58, 0.58, 12.8, 13.1, 13.1], "log10_prefactor": 18.9}], "Al(CH3CH(CH2)CH3)3*": [{"step": "Al(CH3CH(CH2)CH3)3* → Al(CH3CH(CH2)CH3)2* + CH3CH(CH2)CH3*", "values": "as above"}, {"step": "Al(CH3CH(CH2)CH3)3* → Al(CH3CH(CH2)CH3)3(g)", "rev-vdW-DF2": [1.78, 1.78, 0.2, 3.5, 5.8], "r²SCAN+rVV10": [1.91, 1.91, -1.2, 2.4, 4.8], "optB88-vdW": [1.93, 1.93, -1.4, 2.2, 4.6], "RPBE": [-0.15, 0.0, 13.0, 13.1, 13.1], "log10_prefactor": 19.2}], "CO*": [{"step": "CO* → C* + O*", "rev-vdW-DF2": [-1.71, 0.45, 8.3, 9.1, 9.7], "r²SCAN+rVV10": [-1.8, 0.53, 7.5, 8.4, 9.1], "optB88-vdW": [-1.84, 0.38, 9.0, 9.7, 10.2], "RPBE": [-1.76, 0.46, 8.1, 9.0, 9.6], "bonds_at_the_saddle": "C–O 2.03 Å", "log10_prefactor": 13.0}, {"step": "CO* → CO(g)", "values": "as above"}], "CH3CH(CH2)CH3*": [{"step": "CH3CH(CH2)CH3* → CH3C(CH2)CH3* + H*", "values": "as above"}]}, "the_precursor_alone": {"about": "One dose and purge of the precursor on the clean face at 400 °C, in rev-vdW-DF2's simulation.", "gases_given_off_less_taken_up_per_nm2": {"CO(g)": 7000, "Ni(CO)4(g)": -1800}, "left_on_each_nm2": {"Ni*": 12, "O*": 5.2, "C*": 5.2}, "one_of_its_routes": "Ni(CO)4(g) → Ni(s) + 4 CO(g)", "steps": [{"step": "Ni(CO)4(g) → Ni(CO)4*", "values": "as above"}, {"step": "Ni(CO)4* → Ni(CO)3* + CO*", "values": "as above"}, {"step": "Ni(CO)3* → Ni(CO)2* + CO*", "values": "as above"}, {"step": "Ni(CO)2* → Ni(CO)* + CO*", "values": "as above"}, {"step": "Ni(CO)* → Ni* + CO*", "values": "as above"}, {"step": "CO* → CO(g)", "times": "4", "values": "as above"}, {"step": "Ni* → Ni(s)", "values": "as above"}]}, "by_thermodynamics": {"about": "Each reactant's most favourable overall reaction by itself or with the film, whatever its rate, among the calculated solids and this network's gases, by rev-vdW-DF2's free energy at 300 °C.", "Ni(CO)4": {"reaction": "49/6 NiAl(s) + Ni(CO)4(g) → 11/6 Ni5Al3(s) + 4/3 Al2O3(s) + 4 C(s)", "electronic energy, and free energy at 200, 300 and 400 °C with each gas at 1 bar, in eV": {"rev-vdW-DF2": [-13.51, -11.48, -11.09, -10.68], "r²SCAN+rVV10": [-14.37, -12.34, -11.94, -11.54], "optB88-vdW": [-14.27, -12.24, -11.84, -11.44], "RPBE": [-9.69, -7.66, -7.27, -6.86]}, "agreement": "The functionals agree on the sign at 300 °C, where they differ by up to 4.67 eV, or 44% of its mean size."}, "Al(CH3CH(CH2)CH3)3": {"reaction": "2 NiAl(s) + Al(CH3CH(CH2)CH3)3(g) → Ni2Al3(s) + 21/4 C(s) + 27/4 CH4(g)", "electronic energy, and free energy at 200, 300 and 400 °C with each gas at 1 bar, in eV": {"rev-vdW-DF2": [-3.13, -6.94, -7.64, -8.32], "r²SCAN+rVV10": [-3.15, -6.96, -7.66, -8.35], "optB88-vdW": [-3.13, -6.94, -7.64, -8.32], "RPBE": [-3.36, -7.17, -7.88, -8.56]}, "agreement": "The functionals agree on the sign at 300 °C, where they differ by up to 0.24 eV, or 3% of its mean size."}}, "decomposition_in_the_gas": {"method": "Single points in Gaussian bases in our DFT code, on PBE0-D3(BJ) structures, for the single steps that a search with the learned potential OrbMol-v2 found likeliest. Saddles have transition-state theory's rates, and bonds that break without one a ceiling, from rejoining at every collision. The rates are for 10 Pa of the vapour in 100 Pa of N2, and are forward ones alone, so less is lost where the products rejoin. Surfaces, chains and routes of several steps aren't counted, and can be far faster. Against 5 measured rates of silanes' and aluminium alkyls' eliminations at high pressure, the rates were off by a mean factor of 18.1 in ωB97M-V, 19.8 in PBE0-D3(BJ) and 86.0 in r²SCAN-D4. As free-energy barriers, in ωB97M-V, 8 differences between them of over 0.2 eV (0.68 on average) were 29% off, and 100% had the right sign. So ωB97M-V missed our pass mark (tenfold, with differences under 50% off and 85% right in sign). No transition metal's rate was checked, nor the slowing at low pressure. These rates aren't in the simulation.", "Ni(CO)4": {"fastest_at_400_°C": "Ni(CO)4 → Ni(CO)3 + CO", "doubts": ["Some of these results are doubtful; see the notes after them."], "log10 of a ceiling on the calculated channels' forward rate per second at 200, 300 and 400 °C": {"ωB97M-V": [4.4, 5.4, 6.0], "PBE0-D3(BJ)": [3.4, 4.7, 5.5], "r²SCAN-D4": [1.8, 3.6, 4.7], "ωB97M(2)": [0.3, 2.5, 3.9], "CCSD(T)": [2.6, 4.2, 5.1]}, "notes_on_the_results": {"doubts": ["ωB97M-V's energy of Ni(CO)4 → Ni(CO)3 + CO is 29 kJ/mol below CCSD(T)'s 131 (both electronic), so the main value is unsure."]}}, "Al(CH3CH(CH2)CH3)3": {"fastest_at_400_°C": "Al(CH3CH(CH2)CH3)3 → AlH(CH3CH(CH2)CH3)2 + CH3C(CH2)CH3", "doubts": ["Some of these results are doubtful; see the notes after them."], "log10 of the calculated channels' forward rate per second at 200, 300 and 400 °C": {"ωB97M-V": [1.4, 3.6, 5.1], "PBE0-D3(BJ)": [2.2, 4.3, 5.7], "r²SCAN-D4": [3.6, 5.4, 6.4], "ωB97M(2)": [1.1, 3.3, 4.9], "CCSD(T)": [1.1, 3.3, 4.9]}, "notes_on_the_results": {"doubts": ["This molecule is one of the check's. At 140 °C and high pressure, ωB97M-V's rate for single molecules is 280 times too fast."]}}}}, "simulated_growth": {"about": "Simulated every 25 °C. Growth is the metal's atoms a nm² in the last cycle, and counts from 0.15. It's unlimited, as in chemical vapour deposition, if it's over 30 or if a dose of the precursor by itself still deposits over a quarter as much after 200 to 1,900 s of it, on the shared steps, which lack any traps or routes that this cycle's add. That deposit may then still be changing, by tenfold or more. What one reactant deposits otherwise is named at about that share, and etching is a net loss of the metal. Such rates assume an endless supply of gas. Self-limited growth needn't be saturated, since the cycle may clear the residues that stop a reactant by itself. A window is where growth is self-limited, the metal's share of the deposit is within 9 at.% of the film's, the precursor doesn't go on depositing with its residues, and no foreign solid is named. One is named only if it's favoured at the end of every dose (in unlimited growth, of the precursor's), among the elements and the incomplete set of compounds, nearly all binary, that were calculated. The face also has to hold over one atom a nm² of each of its foreign elements, even if only in whole ligands, so a solid may be favoured within a window too. Of several, the one that gains most for each of its atoms is named, though another may be more stable. Where the cycles swing, and no solid passes that test in all of them, one that passes it in over half of them is named. All four functionals put every checked deposition from a halide, a carbonyl or RuO4 too far uphill, by about half of its enthalpy's mean size, so a lack of growth, or etching, may be false even where they agree.", "doubt": "Any metal from the precursor by itself grows at this compound face's rates, though it would soon cover the face, so such growth may be false. The precursor's carbon has no sink in the model's main runs, so any that stays shuts the face, and limits the growth by assumption. A lack of deposition by the precursor alone, or a window's upper end, is therefore no sign that it's stable. In the other limit, if its carbon can also become graphite with no barrier, which may be too easy, the precursor alone first goes on depositing at 125 °C in rev-vdW-DF2. Only bare C atoms and chains become graphite, so any other fragments can jam the face, and delay that by over 100 K. At 325 to 350 °C in optB88-vdW the cycles don't settle, but swing, and their mean is given. Such swings need the model's uniform layer, and may not be real. In rev-vdW-DF2 at 250 to 400 °C a dose converts or removes nearly all of the main solid in the one layer within reach, so with a deeper reach it might go on. Near or below the simulated amounts of O*, DFT's layers rebuild the face or react, so their saturation is unsure, and a real face may go on reacting.", "rev-vdW-DF2": {"outcomes": {"50 °C": "no growth of NiAl, with solid C favoured; the co-reactant by itself, from the clean face, goes on depositing its own metal", "75 °C": "the cycles deposit an excess of the co-reactant's metal, with solid C favoured; the co-reactant by itself, from the clean face, goes on depositing its own metal", "100 °C": "growth, off the film's composition, with solid C favoured; the co-reactant by itself, from the clean face, goes on depositing its own metal", "125 to 175 °C": "unlimited growth, off the film's composition, with solid C favoured; the co-reactant by itself, from the clean face, goes on depositing its own metal; the precursor by itself deposits more if its residues can form Ni3C (which is unstable to its elements at 300 °C, and so stands for an impure film)", "200 °C": "unlimited growth, off the film's composition, with solid C favoured; the co-reactant by itself, from the clean face, goes on depositing its own metal", "225 °C": "unlimited growth, off the film's composition, with solid C favoured; the co-reactant by itself, from the clean face, goes on depositing its own metal; the precursor by itself deposits more if its residues can form Ni3C (which is unstable to its elements at 300 °C, and so stands for an impure film)", "250 to 275 °C": "unlimited growth, off the film's composition, with solid C favoured; a dose converts or removes nearly all of the main solid within reach, so the amounts may depend on that assumed depth; the co-reactant by itself, from the clean face, goes on depositing its own metal; the precursor by itself deposits more if its residues can form Ni3C (which is unstable to its elements at 300 °C, and so stands for an impure film)", "300 to 375 °C": "unlimited growth, off the film's composition, with solid C favoured; a dose converts or removes nearly all of the main solid within reach, so the amounts may depend on that assumed depth; the co-reactant by itself, from the clean face, goes on depositing its own metal", "400 °C": "unlimited growth, off the film's composition; a dose converts or removes nearly all of the main solid within reach, so the amounts may depend on that assumed depth; the co-reactant by itself, from the clean face, goes on depositing its own metal", "425 °C": "unlimited growth, off the film's composition, with solid Al2O3 favoured; a dose converts or removes nearly all of the main solid within reach, so the amounts may depend on that assumed depth; the co-reactant by itself, from the clean face, goes on depositing its own metal", "450 to 500 °C": "unlimited growth, off the film's composition, with solid Al2O3 favoured; the co-reactant by itself, from the clean face, goes on depositing its own metal", "525 °C": "unlimited growth, off the film's composition; the co-reactant by itself, from the clean face, goes on depositing its own metal", "550 to 650 °C": "unlimited growth, off the film's composition, with solid C favoured; the co-reactant by itself, from the clean face, goes on depositing its own metal"}, "°C": [100, 150, 200, 250, 300, 350, 400], "Ni in a cycle": [0.71, 2.0, 30, 190, 190, 260, 130], "Al in a cycle": [26, 96, 400, 1500, 2500, 6600, 16000], "Ni from the precursor alone, with no sink for its carbon": [0.13, 5.1, 72, 95, 1.9, 8.2, 41], "the same if its residues can form solids": [0.16, 6.9, 73, 200, 7.0, 0.84, 0.36], "Ni from the precursor alone, if its residues can form solids, and its carbon graphite, with no barrier": [0.13, 5.5, 68, 200, 6.9, 0.84, 0.36], "atoms from Al(CH3CH(CH2)CH3)3 alone, in one dose after a long exposure of the clean face": [43, 180, 280, 460, 3600, 20000, 79000], "still_changing_in_the_last_cycle": "125 to 200, 250 to 275 and 350 to 475 °C", "C left in broken ligands by its first dose": [1.6, 2.3, 2.2, 2.5, 2.9, 4.8, 5.2], "at_50_°C_where_the_cycles_give_no_growth": {"left_on_each_nm2": {"H*": 4.5, "Ni(CO)*": 4.4, "Al(CH3CH(CH2)CH3)*": 3.2, "Al*": 1.8}, "most_limiting_step": "Ni(CO)* → Ni* + CO*, in the dose and purge of Al(CH3CH(CH2)CH3)3. Its barrier on the bare face is 1.10 eV. Made ten times faster both ways, it raises the growth a few cycles later from 0.0084 to 0.082, the most of 8 tried that pile up no residue. Over the last 20 of 200 more cycles the mean growth is 0.082 with that haste, and 0.0084 without. It makes a bare adatom, which real growth may not need."}}, "r²SCAN+rVV10": {"outcomes": {"50 to 100 °C": "no growth of NiAl, with solid C favoured; the co-reactant by itself, from the clean face, goes on depositing its own metal", "125 °C": "the cycles deposit an excess of the co-reactant's metal, with solid C favoured; the co-reactant by itself, from the clean face, goes on depositing its own metal", "150 to 300 °C": "unlimited growth, off the film's composition, with solid C favoured; the co-reactant by itself, from the clean face, goes on depositing its own metal; the precursor by itself deposits more if its residues can form Ni3C (which is unstable to its elements at 300 °C, and so stands for an impure film)", "325 °C": "unlimited growth, off the film's composition, with solid C favoured; a dose converts or removes nearly all of the main solid within reach, so the amounts may depend on that assumed depth; the co-reactant by itself, from the clean face, goes on depositing its own metal; the precursor by itself deposits more if its residues can form Ni3C (which is unstable to its elements at 300 °C, and so stands for an impure film)", "350 to 375 °C": "unlimited growth, off the film's composition, with solid C favoured; a dose converts or removes nearly all of the main solid within reach, so the amounts may depend on that assumed depth; the co-reactant by itself, from the clean face, goes on depositing its own metal", "400 °C": "unlimited growth, off the film's composition, with solid Al2O3 favoured; a dose converts or removes nearly all of the main solid within reach, so the amounts may depend on that assumed depth; the co-reactant by itself, from the clean face, goes on depositing its own metal", "425 to 550 °C": "unlimited growth, off the film's composition, with solid Al2O3 favoured; the co-reactant by itself, from the clean face, goes on depositing its own metal", "575 to 650 °C": "unlimited growth, off the film's composition, with solid C favoured; the co-reactant by itself, from the clean face, goes on depositing its own metal"}, "°C": [100, 150, 200, 250, 300, 350, 400], "Ni in a cycle": [0.0053, 0.44, 1.5, 10, 77, 560, 120], "Al in a cycle": [0.0068, 19, 92, 4000, 1600, 4200, 4900], "Ni from the precursor alone, with no sink for its carbon": [0, 0.15, 1.9, 10, 110, 36, 27], "the same if its residues can form solids": [0, 0.18, 2.6, 17, 170, 100, 4.2], "Ni from the precursor alone, if its residues can form solids, and its carbon graphite, with no barrier": [0, 0.15, 2.6, 17, 170, 98, 4.2], "atoms from Al(CH3CH(CH2)CH3)3 alone, in one dose after a long exposure of the clean face": [26, 110, 490, 620, 1500, 14000, 74000], "still_changing_in_the_last_cycle": "175 to 200, 250 to 325 and 375 to 550 °C", "C left in broken ligands by its first dose": [1.1, 1.5, 2.0, 2.7, 2.7, 2.7, 4.2], "at_100_°C_where_the_cycles_give_no_growth": {"left_on_each_nm2": {"Al*": 7.0, "Ni(CO)*": 4.4, "Al(CH3CH(CH2)CH3)*": 3.2, "H*": 3.1}, "most_limiting_step": "Ni(CO)* → Ni* + CO*, in the dose and purge of Al(CH3CH(CH2)CH3)3. Its barrier on the bare face is 1.28 eV. Made ten times faster both ways, it raises the growth a few cycles later from 0.0053 to 0.05, the most of 12 tried that pile up no residue. Over the last 20 of 200 more cycles the mean growth is 0.05 with that haste, and 0.0053 without. It makes a bare adatom, which real growth may not need."}}, "optB88-vdW": {"outcomes": {"50 °C": "no growth of NiAl, with solid C favoured; the co-reactant by itself, from the clean face, goes on depositing its own metal", "75 °C": "the cycles deposit an excess of the co-reactant's metal, with solid C favoured; the co-reactant by itself, from the clean face, goes on depositing its own metal", "100 to 150 °C": "the cycles deposit an excess of the co-reactant's metal, with solid C favoured; the co-reactant by itself, from the clean face, goes on depositing its own metal; the precursor by itself deposits more if its residues can form Ni3C (which is unstable to its elements at 300 °C, and so stands for an impure film)", "175 to 200 °C": "unlimited growth, off the film's composition, with solid C favoured; the co-reactant by itself, from the clean face, goes on depositing its own metal; the precursor by itself deposits more if its residues can form Ni3C (which is unstable to its elements at 300 °C, and so stands for an impure film)", "225 to 250 °C": "unlimited growth, off the film's composition, with solid C favoured; a dose converts or removes nearly all of the main solid within reach, so the amounts may depend on that assumed depth; the co-reactant by itself, from the clean face, goes on depositing its own metal; the precursor by itself deposits more if its residues can form Ni3C (which is unstable to its elements at 300 °C, and so stands for an impure film)", "275 to 300 °C": "no growth of NiAl, with solid C favoured; the co-reactant by itself, from the clean face, goes on depositing its own metal; the precursor by itself deposits more if its residues can form Ni3C (which is unstable to its elements at 300 °C, and so stands for an impure film)", "325 to 350 °C": "the cycles deposit an excess of the co-reactant's metal, off the film's composition, with solid C favoured; a dose converts or removes nearly all of the main solid within reach, so the amounts may depend on that assumed depth; the co-reactant by itself, from the clean face, goes on depositing its own metal", "375 to 425 °C": "unlimited growth, off the film's composition, with solid C favoured; a dose converts or removes nearly all of the main solid within reach, so the amounts may depend on that assumed depth; the co-reactant by itself, from the clean face, goes on depositing its own metal", "450 °C": "unlimited growth, off the film's composition, with solid Al2O3 favoured; a dose converts or removes nearly all of the main solid within reach, so the amounts may depend on that assumed depth; the co-reactant by itself, from the clean face, goes on depositing its own metal", "475 to 550 °C": "the equations couldn't be integrated", "575 to 650 °C": "unlimited growth, off the film's composition, with solid C favoured; the co-reactant by itself, from the clean face, goes on depositing its own metal"}, "°C": [100, 150, 200, 250, 300, 350, 400], "Ni in a cycle": [0.041, 0.1, 4.9, 34, 0, 9.6, 67], "Al in a cycle": [8.8, 100, 380, 1100, 0, 280, 22000], "Ni from the precursor alone, with no sink for its carbon": [0.32, 10, 28, 1.6, 0.2, 0.73, 5.5], "the same if its residues can form solids": [0.43, 16, 100, 11, 0.6, 0.23, 0.12], "Ni from the precursor alone, if its residues can form solids, and its carbon graphite, with no barrier": [0.35, 13, 120, 11, 0.6, 0.23, 0.12], "atoms from Al(CH3CH(CH2)CH3)3 alone, in one dose after a long exposure of the clean face": [27, 210, 240, 450, 3000, 11000, 46000], "still_changing_in_the_last_cycle": "50 to 275 and 425 to 450 °C", "earlier_cycles_that_did_grow_where_the_last_doesn't,_if_ten_or_more": {"275 °C": 64, "300 °C": 14}, "where_the_layer_swings_from_cycle_to_cycle_so_that_the_last_ones'_mean_is_given": "325 to 350 °C", "C left in broken ligands by its first dose": [2.2, 3.2, 3.0, 3.9, 4.4, 5.2, 5.2], "at_50_°C_where_the_cycles_give_no_growth": {"left_on_each_nm2": {"H*": 6.1, "Al*": 6.0, "Ni(CO)*": 3.9, "Al(CH3CH(CH2)CH3)*": 3.2}, "most_limiting_step": "Ni(CO)* → Ni* + CO*, in the dose and purge of Al(CH3CH(CH2)CH3)3. Its barrier on the bare face is 1.06 eV. Made ten times faster both ways, it raises the growth a few cycles later from 0.028 to 0.26, the most of 14 tried that pile up no residue. Over the last 20 of 200 more cycles the mean growth is 0.096 with that haste, and 0.028 without. It makes a bare adatom, which real growth may not need."}}, "RPBE": {"outcomes": {"50 to 200 °C": "no growth of NiAl, with solid C favoured", "225 °C": "unlimited growth, off the film's composition, with solid C favoured", "250 to 325 °C": "unlimited growth, off the film's composition, with solid C favoured; the precursor by itself deposits more if its residues can form Ni3C (which is unstable to its elements at 300 °C, and so stands for an impure film)", "350 to 375 °C": "unlimited growth, off the film's composition, with solid C favoured", "400 to 475 °C": "unlimited growth, off the film's composition, with solid C favoured; the co-reactant by itself, from the clean face, goes on depositing its own metal", "500 to 625 °C": "unlimited growth, off the film's composition, with solid C favoured", "650 °C": "unlimited growth, off the film's composition"}, "°C": [100, 150, 200, 250, 300, 350, 400], "Ni in a cycle": [0.049, 0.067, 0.14, 0.41, 0.68, 0.77, 0.73], "Al in a cycle": [0, 0.0073, 0.047, 0.091, 0.12, 0.16, 0.2], "Ni from the precursor alone, with no sink for its carbon": [0, 0, 0.029, 0.33, 0.5, 0.4, 0.4], "the same if its residues can form solids": [0, 0, 0.031, 0.41, 1.1, 0.3, 0.25], "Ni from the precursor alone, if its residues can form solids, and its carbon graphite, with no barrier": [0, 0.023, 0.021, 0.056, 0.14, 0.26, 0.21], "atoms from Al(CH3CH(CH2)CH3)3 alone, in one dose after a long exposure of the clean face": [0.0054, 0, 0.017, 0.012, 0.12, 0.16, 0.2], "still_changing_in_the_last_cycle": "75 to 150 and 325 to 450 °C", "earlier_cycles_that_did_grow_where_the_last_doesn't,_if_ten_or_more": {"150 °C": 18, "175 °C": 49, "200 °C": 36}, "C left in broken ligands by its first dose": [1.5, 1.6, 1.7, 1.9, 1.9, 1.8, 1.7], "at_200_°C_where_the_cycles_give_no_growth": {"left_on_each_nm2": {"Ni*": 12, "O*": 1.8, "C*": 1.8, "Ni(CO)*": 1.8}, "most_limiting_step": "Al(CH3CH(CH2)CH3)3* → Al(CH3CH(CH2)CH3)2* + CH3CH(CH2)CH3*, in the dose and purge of Al(CH3CH(CH2)CH3)3. Its barrier on the bare face is 0.00 eV. Made ten times faster both ways, it raises the growth a few cycles later from 0.14 to 0.35, the most of 23 tried that pile up no residue. Over the last 20 of 200 more cycles the mean growth is 0.36 with that haste, and 0.14 without."}}, "rev-vdW-DF2, if every adsorbate crowds every other": {"50 to 100 °C": "no growth of NiAl, with solid C favoured; the co-reactant by itself, from the clean face, goes on depositing its own metal", "125 to 400 °C": "unlimited growth, off the film's composition, with solid C favoured; the co-reactant by itself, from the clean face, goes on depositing its own metal; the precursor by itself deposits more if its residues can form Ni3C (which is unstable to its elements at 300 °C, and so stands for an impure film)", "425 to 500 °C": "unlimited growth, off the film's composition, with solid C favoured; the co-reactant by itself, from the clean face, goes on depositing its own metal", "525 °C": "unlimited growth, off the film's composition, with solid C favoured", "550 to 650 °C": "unlimited growth, off the film's composition"}}, "one_simulated_cycle": {"about": "Cycle 100 of rev-vdW-DF2's simulation at 100 °C, on each nm². Only the largest amounts are given.", "doses": [{"dose": "Ni(CO)4", "gases_given_off_less_taken_up": {"CO(g)": 2.4, "Ni(CO)4(g)": -0.71, "H2(g)": 0.27}, "left_after_its_purge": {"Al*": 12, "H*": 3.3, "Al(CH3CH(CH2)CH3)*": 3.2, "O*": 2.9, "C*": 2.9, "Ni(CO)*": 2.3}, "change_in_solids": {"Al(s)": -0.73, "NiAl3(s)": 0.23}}, {"dose": "Al(CH3CH(CH2)CH3)3", "gases_given_off_less_taken_up": {"CH3C(CH2)CH3(g)": 78, "H2(g)": 39, "Al(CH3CH(CH2)CH3)3(g)": -26, "CO(g)": 0.46}, "left_after_its_purge": {"Al*": 12, "H*": 3.8, "Al(CH3CH(CH2)CH3)*": 3.2, "O*": 2.9, "C*": 2.9, "Ni(CO)*": 1.9}, "change_in_solids": {"Al(s)": 24, "NiAl3(s)": 0.46}}]}, "simulated_window_up_to_400_°C": {"rev-vdW-DF2": "none", "r²SCAN+rVV10": "none", "optB88-vdW": "none", "RPBE": "none", "agreement": "No functional has one.", "rev-vdW-DF2, if every adsorbate crowds every other": "none"}}